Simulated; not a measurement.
{"material": "amorphous SiO₂/largely crystalline HfO₂ with an oxide layer of 75% La and 25% Sn", "family": "dipole layers between amorphous silica and largely crystalline hafnia", "design": {"dopant": "Sn", "codopant": "La", "share": 75}, "added_cations_1e14_per_cm2": {"La": 5.44, "Sn": 1.81}, "method": "Learned potentials made this structure. NEP89 quenched the two films, and PET-MAD relaxed them, and then, with every mass set to 25 u, melted the middle of the stack at 5000 K, held it at 3200 K for 4.5 ps, cooled it to 1400 K in 9 ps and then to 100 K, and relaxed it. r²SCAN at 500 eV (PAW, Γ point, dipole correction) then relaxed it for up to 12 steps, towards 0.12 eV/Å. Atoms tagged 0 stayed where the potentials put them, and those tagged 2 moved as one body. The undoped stacks' and crystalline oxides' values were calculated beforehand in the DFT code, with the same PAW files. A threshold shift is the vacuum step of a blank, which is the same stack with a layer of HfO₂, less this stack's.", "check_against_measurements": "This method missed its check: for six elements, differences between mean shifts were 0.32 V off, where 0.25 was allowed and predicting no change gives 0.44. That supports a large change's direction, and not its size. The other quantities are unchecked. No measured shift was compared for Sn.", "limits": "There is no silicon channel, gate metal or fixed charge, and the layer was put at the interface by hand. The potentials have no explicit long-range electrostatics. PET-MAD's energies favour large dipoles more than r²SCAN's do, so it probably exaggerates differences between layers. The slab's free faces can set its gap. The melt's height is fixed by an assumed volume for each oxide, which the added thickness mostly repeats.", "note": "This is one small glass. Its step scatters from glass to glass by 0.6 to 1.2 V, depending on the layer, so only the mean of many is a prediction. A state's shares are as the DFT code divides it among the atoms, and another division would give other shares.", "zero_of_the_shifts": "The blank only adds HfO₂ to HfO₂, which should shift nothing, yet its vacuum step lies 0.26 ± 0.05 V from that of the stack with no layer, for an unknown cause. So the zero of these shifts is unsure by about that much, and those from the blank were mostly more negative than the measured ones.", "threshold_shift_of_all_cells_V": {"mean": -0.511, "standard_error": 0.065, "cells": 123, "mean_from_the_stack_with_no_layer": -0.237}, "r2SCAN": {"vacuum_step_hafnia_less_silica_eV": -1.632, "slab_gap_eV": 3.876, "highest_filled_state_shares": {"O": 0.95, "Si": 0.03, "Hf": 0.0, "La": 0.02, "Sn": 0.0}, "lowest_empty_state_shares": {"O": 0.58, "Si": 0.03, "Hf": 0.04, "La": 0.09, "Sn": 0.27}, "threshold_shift_V": 0.666, "largest_force_left_eV_per_angstrom": 0.088, "dopants": {"La": {"effective_coordination_number": 4.9, "oxygen_bond_angstrom": 2.392, "share_of_its_oxygens_on_Si": 0.41, "share_of_its_oxygens_on_Hf": 0.56}, "Sn": {"effective_coordination_number": 5.08, "oxygen_bond_angstrom": 2.043, "share_of_its_oxygens_on_Si": 0.73, "share_of_its_oxygens_on_Hf": 0.18}}, "Si_O_Si_bridges": 39, "oxygens_on_one_Si": 18, "O_O_bonds": 0}, "HSE06_on_that_structure": {"vacuum_step_hafnia_less_silica_eV": -1.723, "slab_gap_eV": 4.99}, "structure_from_the_learned_potentials": {"cell_angstrom": [10.5, 10.5, 29.0], "elements": "O Si Si Si O O O Si O O O O O O O Si O O Si Si O O Si O O Si O O Si O Si O Si O Si O O O Si O O O O O Si Si O O O Si O O O O Si O O Si O O O O O Si O Si O Si Si Si O O O O Hf O O O Hf Hf O Hf O Hf Hf O O Hf O O O O Hf O O O O Hf Hf O O O Hf O O Hf O O O O Hf O Hf Hf O O Hf Hf Hf O O O O O O O O O Hf O O Hf Hf Hf Hf O O O O Hf O O O O O O O O La La O O O O O O Sn La La Sn O La O O La", "tags": "000101011001010100111011011100010111100000010000100101010111101011000101121212111112222212121112122222221121222112121211212212111121221211222111111111111111111111111", "positions_angstrom": [[7.743, 0.365, 5.334], [9.655, 6.299, 7.953], [7.18, 1.645, 6.209], [9.267, 0.67, 11.932], [1.966, 5.513, 5.536], [2.763, 4.064, 9.426], [10.245, 7.582, 7.168], [2.018, 8.917, 10.028], [9.452, 10.494, 15.718], [6.762, 8.245, 5.14], [7.498, 1.3, 7.787], [9.749, 0.864, 10.386], [8.402, 5.485, 7.302], [7.684, 0.548, 12.176], [0.429, 5.288, 7.874], [9.478, 8.222, 12.859], [3.124, 0.401, 6.561], [3.268, 7.054, 7.298], [9.291, 9.23, 16.709], [6.805, 3.927, 14.478], [6.014, 4.488, 11.231], [9.973, 4.476, 5.583], [5.28, 3.238, 11.882], [5.694, 1.864, 11.067], [5.882, 6.712, 7.127], [9.646, 3.508, 13.269], [0.477, 3.514, 14.203], [7.034, 10.173, 9.92], [1.796, 0.036, 7.43], [5.55, 1.588, 6.01], [4.544, 6.226, 7.885], [1.575, 10.37, 10.668], [3.195, 3.532, 7.977], [9.207, 6.307, 9.511], [2.326, 3.737, 10.924], [9.92, 9.824, 12.635], [1.728, 1.047, 15.722], [1.057, 1.199, 8.325], [6.973, 10.341, 8.336], [4.412, 6.795, 5.0], [4.245, 4.676, 7.503], [9.366, 8.758, 5.148], [4.045, 2.17, 8.086], [5.839, 3.118, 13.428], [7.913, 9.271, 5.729], [8.308, 4.665, 5.905], [7.144, 5.593, 5.101], [2.264, 9.379, 8.476], [3.663, 0.99, 18.878], [2.872, 6.86, 5.721], [5.365, 10.351, 7.978], [4.906, 6.514, 9.426], [7.734, 9.245, 7.378], [0.972, 7.722, 10.128], [6.051, 6.814, 5.515], [3.35, 8.536, 10.913], [7.751, 3.126, 5.879], [6.387, 0.426, 11.232], [9.759, 1.968, 12.719], [3.201, 9.549, 13.471], [9.462, 4.742, 12.252], [1.903, 3.441, 6.965], [1.314, 2.465, 10.75], [0.908, 4.65, 6.442], [4.809, 10.04, 15.846], [4.1, 8.953, 12.276], [0.64, 10.018, 6.459], [0.274, 8.526, 5.968], [4.538, 0.976, 7.128], [0.82, 1.133, 9.97], [1.712, 7.989, 5.33], [8.702, 7.543, 11.637], [5.722, 5.554, 18.275], [2.09, 5.899, 22.178], [9.985, 2.446, 19.791], [10.063, 2.403, 21.972], [8.751, 8.091, 14.26], [2.091, 9.399, 22.181], [4.682, 2.419, 19.82], [4.61, 5.772, 19.951], [6.146, 3.73, 15.98], [1.74, 7.426, 17.55], [8.367, 3.313, 14.374], [3.557, 9.398, 23.579], [6.221, 0.655, 22.477], [7.336, 2.406, 22.179], [4.808, 5.904, 21.995], [6.221, 7.653, 22.477], [1.684, 9.146, 18.665], [4.852, 0.652, 23.951], [8.6, 2.269, 18.062], [7.667, 4.155, 23.996], [7.353, 0.602, 18.89], [0.58, 5.921, 18.347], [6.098, 2.221, 18.327], [7.334, 9.404, 22.182], [8.409, 7.228, 19.436], [3.556, 2.397, 23.579], [8.813, 2.403, 23.56], [10.106, 7.653, 23.926], [7.665, 0.656, 23.994], [10.062, 5.902, 21.972], [3.556, 5.898, 23.577], [4.808, 9.403, 21.996], [3.251, 6.915, 19.005], [8.456, 6.437, 15.452], [2.408, 7.647, 23.995], [0.855, 0.774, 20.33], [2.409, 4.148, 23.995], [4.852, 7.649, 23.952], [0.977, 0.648, 22.46], [0.713, 4.169, 20.325], [6.863, 7.414, 18.242], [0.977, 4.148, 22.457], [7.98, 5.545, 17.262], [2.408, 0.648, 24.0], [4.502, 5.118, 16.38], [8.813, 5.902, 23.559], [1.988, 4.324, 18.522], [3.374, 4.095, 20.033], [10.107, 4.15, 23.928], [9.185, 9.855, 18.224], [10.104, 0.653, 23.927], [4.852, 4.152, 23.953], [8.712, 4.195, 19.736], [4.809, 2.405, 21.996], [0.423, 7.395, 12.889], [5.342, 7.061, 16.32], [10.488, 9.569, 19.81], [5.754, 7.479, 20.175], [2.091, 2.397, 22.181], [9.843, 5.965, 19.916], [0.976, 7.649, 22.457], [8.812, 9.402, 23.559], [7.247, 3.989, 18.36], [7.336, 5.903, 22.18], [7.086, 5.512, 14.263], [6.028, 4.08, 20.261], [7.667, 7.653, 23.994], [6.221, 4.154, 22.478], [10.062, 9.403, 21.972], [5.937, 0.747, 20.384], [6.335, 9.395, 18.417], [8.05, 8.158, 16.671], [0.153, 8.359, 16.558], [0.788, 2.786, 18.142], [10.209, 5.762, 15.363], [5.335, 9.907, 11.86], [1.163, 9.693, 14.633], [10.207, 2.224, 16.099], [3.742, 3.541, 17.591], [8.799, 0.759, 20.214], [4.839, 7.691, 13.078], [1.578, 5.041, 11.574], [2.48, 5.544, 16.837], [2.572, 7.934, 15.665], [10.444, 6.274, 11.105], [3.895, 1.43, 16.524], [1.676, 5.555, 14.226], [4.466, 8.32, 15.034], [0.495, 7.663, 20.416], [6.473, 6.569, 10.976], [3.862, 5.003, 14.598], [3.636, 3.352, 11.83], [4.101, 9.353, 19.651]]}, "structure_after_r2SCAN": {"cell_angstrom": [10.5, 10.5, 29.0], "elements": "O Si Si Si O O O Si O O O O O O O Si O O Si Si O O Si O O Si O O Si O Si O Si O Si O O O Si O O O O O Si Si O O O Si O O O O Si O O Si O O O O O Si O Si O Si Si Si O O O O Hf O O O Hf Hf O Hf O Hf Hf O O Hf O O O O Hf O O O O Hf Hf O O O Hf O O Hf O O O O Hf O Hf Hf O O Hf Hf Hf O O O O O O O O O Hf O O Hf Hf Hf Hf O O O O Hf O O O O O O O O La La O O O O O O Sn La La Sn O La O O La", "tags": "000101011001010100111011011100010111100000010000100101010111101011000101121212111112222212121112122222221121222112121211212212111121221211222111111111111111111111111", "positions_angstrom": [[7.743, 0.365, 5.334], [9.655, 6.299, 7.953], [7.18, 1.645, 6.209], [9.132, 0.868, 11.849], [1.966, 5.513, 5.536], [2.744, 4.076, 9.42], [10.245, 7.582, 7.168], [1.928, 8.969, 10.01], [9.235, 10.744, 15.388], [6.762, 8.245, 5.14], [7.498, 1.3, 7.787], [9.642, 1.039, 10.315], [8.402, 5.485, 7.302], [7.554, 0.821, 12.122], [0.429, 5.288, 7.874], [9.258, 8.385, 12.702], [3.124, 0.401, 6.561], [3.268, 7.054, 7.298], [9.06, 9.557, 16.467], [6.609, 4.109, 14.354], [5.92, 4.412, 11.21], [9.973, 4.476, 5.583], [5.1, 3.229, 11.875], [5.397, 1.801, 11.096], [5.882, 6.712, 7.127], [9.478, 3.674, 13.198], [0.268, 3.754, 14.181], [7.024, 10.246, 9.924], [1.796, 0.036, 7.43], [5.55, 1.588, 6.01], [4.544, 6.226, 7.885], [1.425, 10.402, 10.649], [3.195, 3.532, 7.977], [9.184, 6.292, 9.481], [2.216, 3.809, 10.902], [9.734, 9.969, 12.478], [1.507, 1.305, 15.538], [1.057, 1.199, 8.325], [6.973, 10.341, 8.336], [4.412, 6.795, 5.0], [4.245, 4.676, 7.503], [9.366, 8.758, 5.148], [4.045, 2.17, 8.086], [5.627, 3.159, 13.448], [7.913, 9.271, 5.729], [8.308, 4.665, 5.905], [7.144, 5.593, 5.101], [2.264, 9.379, 8.476], [3.381, 1.426, 18.633], [2.872, 6.86, 5.721], [5.365, 10.351, 7.978], [4.872, 6.524, 9.436], [7.734, 9.245, 7.378], [0.906, 7.76, 10.109], [6.051, 6.814, 5.515], [3.262, 8.634, 10.894], [7.751, 3.126, 5.879], [6.289, 0.468, 11.199], [9.676, 2.12, 12.694], [3.183, 9.882, 13.358], [9.306, 4.871, 12.148], [1.903, 3.441, 6.965], [1.23, 2.521, 10.727], [0.908, 4.65, 6.442], [4.562, 10.39, 15.865], [4.015, 9.076, 12.23], [0.64, 10.018, 6.459], [0.274, 8.526, 5.968], [4.538, 0.976, 7.128], [0.738, 1.2, 9.94], [1.712, 7.989, 5.33], [8.555, 7.645, 11.476], [5.459, 5.968, 18.104], [1.774, 6.33, 21.971], [9.699, 2.85, 19.597], [9.747, 2.834, 21.764], [8.39, 8.306, 14.022], [1.775, 9.83, 21.974], [4.38, 2.862, 19.569], [4.339, 6.23, 19.752], [6.012, 4.093, 15.893], [1.508, 7.85, 17.406], [8.165, 3.489, 14.259], [3.24, 9.829, 23.371], [5.905, 1.086, 22.269], [7.02, 2.837, 21.972], [4.492, 6.335, 21.787], [5.905, 8.084, 22.27], [1.369, 9.586, 18.456], [4.535, 1.083, 23.744], [8.335, 2.674, 17.889], [7.35, 4.586, 23.788], [7.065, 1.01, 18.688], [0.363, 6.326, 18.176], [5.839, 2.618, 18.129], [7.017, 9.835, 21.974], [8.223, 7.748, 19.234], [3.24, 2.828, 23.371], [8.497, 2.834, 23.352], [9.789, 8.084, 23.719], [7.349, 1.087, 23.787], [9.746, 6.333, 21.764], [3.239, 6.329, 23.369], [4.492, 9.834, 21.788], [3.062, 7.466, 18.81], [8.114, 6.719, 15.265], [2.092, 8.078, 23.787], [0.541, 1.194, 20.122], [2.092, 4.579, 23.787], [4.536, 8.08, 23.744], [0.66, 1.079, 22.252], [0.43, 4.576, 20.121], [6.642, 7.813, 18.074], [0.66, 4.579, 22.249], [7.72, 5.984, 17.154], [2.092, 1.078, 23.792], [4.284, 5.439, 16.246], [8.497, 6.333, 23.352], [1.704, 4.699, 18.359], [3.082, 4.575, 19.863], [9.79, 4.581, 23.72], [8.974, 10.309, 17.931], [9.788, 1.084, 23.72], [4.536, 4.582, 23.745], [8.444, 4.623, 19.547], [4.493, 2.836, 21.788], [0.218, 7.584, 12.834], [5.191, 7.354, 16.079], [10.184, 9.978, 19.592], [5.538, 7.887, 20.008], [1.775, 2.828, 21.973], [9.575, 6.393, 19.708], [0.66, 8.08, 22.249], [8.496, 9.833, 23.352], [6.976, 4.388, 18.187], [7.019, 6.334, 21.972], [6.849, 5.676, 13.976], [5.74, 4.498, 20.053], [7.35, 8.084, 23.786], [5.905, 4.585, 22.27], [9.745, 9.834, 21.764], [5.622, 1.172, 20.166], [6.107, 9.788, 18.228], [7.801, 8.522, 16.465], [-0.082, 8.673, 16.335], [0.527, 3.162, 17.956], [9.847, 6.035, 15.18], [5.408, 9.789, 11.826], [0.988, 9.975, 14.398], [9.943, 2.395, 15.991], [3.546, 3.905, 17.507], [8.504, 1.14, 20.006], [4.562, 7.798, 13.121], [1.45, 5.117, 11.528], [2.294, 5.93, 16.714], [2.38, 8.295, 15.543], [10.33, 6.367, 11.075], [3.635, 1.866, 16.241], [1.432, 5.778, 14.186], [4.269, 8.709, 14.967], [0.238, 8.077, 20.21], [6.276, 6.552, 11.146], [3.576, 5.0, 14.548], [3.474, 3.419, 11.867], [3.863, 9.817, 19.43]]}, "run_times": ["melt and quench of 2 cells with the learned potential PET-MAD, 64 runs (165 atoms): 2,073 to 5,273 s each on 4 vCPUs (AMD EPYC, Intel Xeon).", "r²SCAN relaxation, 128 runs (165 atoms): 131 to 2,076 s each on 16 vCPUs (AMD EPYC, Intel Xeon).", "HSE06 single point, 4 runs (165 atoms): 405 to 463 s each on 16 vCPUs (AMD EPYC)."]}